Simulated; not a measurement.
{"formula": "CsK3Sb2O5", "space_group": "Cm", "property": "orbital make-up of the electronic states", "method": {"name": "r²SCAN, with Löwdin's projections of the states", "program": "our DFT code", "known_error": "In our tests on 61 crystals, our DFT code and VASP agreed within 0.05 eV on a centre and 1 point on a share nine times in ten, but another choice of orbitals often changes a share by 10 to 60% of itself, and typically moves a centre by 0.1 eV, or by 0.3 for an early metal's d and 0.7 for a metal's p."}, "notes": ["Our DFT code projects the states on free atoms' orbitals, made orthogonal by Löwdin's method, and our own script averages over energy, so counts and shares are approximate.", "A shell's centre is the mean energy of the middle 80% of its filled states, over all its element's atoms, and its marks are the means around their 10% and 90% points. Its count includes its share of the bonds, so a formally empty shell has one too.", "What a shell has below the lowest energy that is counted, as in the 2s bands of N, O and F, is left out, so its count can be short.", "Energies are from the valence-band top, and states are counted down to −12 eV, or −17 for Cs 5p, K 3p and Sb 5s. A shell may have gaps between its marks, so its centre is a mean and needn't be a level. Weight in a distant band can pull a mark far out, and the centre too.", "The shares of the highest filled and the lowest empty state are means over any states that are degenerate with them. Those within 0.3 eV can differ, since a flatter band nearby can outweigh that state.", "The empty d shell of Cs isn't projected on, so the other atoms' shares take in part of that weight.", "These states are calculated without spin–orbit coupling, which would split Cs 5p and Sb 5p.", "The remaining notes are on the crystal's structure and ground state.", "The gap in r²SCAN is typically 20 to 30% too narrow, by our tests."], "caution": "Some of these results are doubtful; see the notes after them.", "structure": {"cell": {"a": 9.821, "b": 6.639, "c": 7.769, "beta": 98.98}, "sites": [["Cs", "2a", 0, 0, 0], ["K", "2a", 0.0004, 0, 0.5076], ["K", "2a", 0.334, 0, 0.3719], ["K", "2a", 0.6615, 0, 0.6469], ["Sb", "2a", 0.3601, 0, 0.835], ["Sb", "2a", 0.6609, 0, 0.2029], ["O", "2a", 0.5579, 0, 0.9568], ["O", "4b", 0.077, 0.2806, 0.3062], ["O", "4b", 0.3776, 0.2202, 0.6812]], "relaxed_in": "r²SCAN", "starting_structure": "a calculated one from the Open Quantum Materials Database"}, "values": {"filled_shells": {"Cs 5p": {"electrons_per_atom": 5.9, "centre_eV": -7.54, "lower_mark_eV": -7.8, "upper_mark_eV": -7.0}, "K 3p": {"electrons_per_atom": 6.0, "centre_eV": -12.6, "lower_mark_eV": -12.8, "upper_mark_eV": -12.4}, "Sb 5s": {"electrons_per_atom": 1.3, "centre_eV": -6.26, "lower_mark_eV": -8.3, "upper_mark_eV": -0.5}, "Sb 5p": {"electrons_per_atom": 1.8, "centre_eV": -2.83, "lower_mark_eV": -5.0, "upper_mark_eV": -0.5}, "O 2p": {"electrons_per_atom": 5.1, "centre_eV": -1.83, "lower_mark_eV": -4.5, "upper_mark_eV": -0.6}}, "shares_within_0.3_eV_of_the_valence_band_top_percent": {"O 2p": 64, "Sb 5p": 16, "Sb 5s": 12, "the rest": 8}, "shares_within_0.3_eV_of_the_conduction_band_bottom_percent": {"Sb 5p": 43, "O 2p": 16, "Sb 5s": 1, "the rest": 40}, "shares_of_the_highest_filled_state_percent": {"O 2p": 65, "Sb 5p": 17, "Sb 5s": 13, "the rest": 6}, "shares_of_the_lowest_empty_state_percent": {"Sb 5p": 39, "O 2p": 14, "the rest": 47}}, "ground_state": {"method": "r²SCAN", "program": "our DFT code", "energy_above_hull_meV_per_atom": 22, "magnetic_order": "none"}, "notes_on_the_results": {"notes": ["The highest energy at which Cs 5p holds most of the states is −7.40 eV, and the next band begins 0.60 eV above that. The highest energy at which K 3p holds most of the states is −12.40 eV, and the next band begins 3.90 eV above that.", "The rest of the states lies in shells that aren't named, such as most elements' outer s, or in no orbital, as between the atoms. At the conduction-band bottom it is so large that the named shells are a poor description. Most metals' empty p shells aren't projected on, so their neighbours' counts and shares take in part of that weight."]}, "run_times": {"this_property": ["Our DFT code, r²SCAN single point with density of states (11 atoms, 100 k-points, 800-point k-mesh for the density of states): 53 s on 16 vCPUs (Intel Xeon)."]}}